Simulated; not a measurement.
{"formula": "Ca3Y5S8", "space_group": "R-3m", "property": "orbital make-up of the electronic states", "method": {"name": "r²SCAN, with Löwdin's projections of the states", "program": "our DFT code", "known_error": "In our tests on 61 crystals, our DFT code and VASP agreed within 0.05 eV on a centre and 1 point on a share nine times in ten, but another choice of orbitals often changes a share by 10 to 60% of itself, and typically moves a centre by 0.1 eV, or by 0.3 for an early metal's d and 0.7 for a metal's p."}, "notes": ["Our DFT code projects the states on free atoms' orbitals, made orthogonal by Löwdin's method, and our own script averages over energy, so counts and shares are approximate.", "A shell's centre is the mean energy of the middle 80% of its filled states, over all its element's atoms, and its marks are the means around their 10% and 90% points. Its count includes its share of the bonds, so a formally empty shell has one too.", "Energies are from the Fermi level, and states are counted down to −17 eV. A shell may have gaps between its marks, so its centre is a mean and needn't be a level. Weight in a distant band can pull a mark far out, and the centre too.", "Densities of states are of both spins, and are converged to about 5%, except beside narrow peaks and in dips. Those at the Fermi level are averaged over about 0.1 eV, so beside a steep edge they take in its tail.", "The rest of the states lies in shells that aren't named, such as most elements' outer s, or in no orbital, as between the atoms. Most metals' empty p shells aren't projected on, so their neighbours' counts and shares take in part of that weight.", "The empty d shell of Ca is projected on for the shares, and not for the counts.", "The d shells of Ca and Y are wide enough to take in part of the neighbours' states, so their weight in the filled states and at the Fermi level can be too high."], "structure": {"cell": {"a": 7.866, "c": 19.38}, "sites": [["Ca", "9d", 0.5, 0, 0.5], ["Y", "3a", 0, 0, 0], ["Y", "3b", 0, 0, 0.5], ["Y", "9e", 0.5, 0, 0], ["S", "6c", 0, 0, 0.2515], ["S", "18h", 0.1661, 0.8339, 0.584]], "relaxed_in": "r²SCAN", "starting_structure": "a calculated one from the Alexandria database"}, "values": {"filled_shells": {"Y 4d": {"electrons_per_atom": 2.2, "centre_eV": null, "lower_mark_eV": null, "upper_mark_eV": -0.3}, "S 3p": {"electrons_per_atom": 4.9, "centre_eV": -5.23, "lower_mark_eV": -6.3, "upper_mark_eV": -4.4}}, "states_at_the_fermi_level_per_eV_per_atom": 0.34, "mean_states_per_eV_per_atom_in_ranges_from_the_fermi_level": {"−1.5 to 0 eV": 0.2, "−0.3 to 0 eV": 0.32, "0 to 0.3 eV": 0.33, "0 to 1.5 eV": 0.49}, "shares_at_the_fermi_level_percent": {"Y 4d": 70, "Ca 3d": 14, "S 3p": 9, "the rest": 7}, "states_at_the_fermi_level_per_eV_per_atom_of_its_element": {"Ca 3d": 0.24, "Y 4d": 0.76, "S 3p": 0.061}}, "ground_state": {"method": "r²SCAN", "program": "our DFT code", "energy_above_hull_meV_per_atom": 17, "magnetic_order": "none"}, "notes_on_the_results": {"notes": ["Part of Y 4d lies far down, among the s bands, which pull its lower mark down to −11.9 eV, and can pull its centre too, which comes out at −4.26 eV, so neither is given as a value.", "Within 1.5 eV of the Fermi level the density of states, per eV and atom and averaged over about 0.1 eV, is highest (0.66) at +1.45 eV. Within 1.5 eV of the Fermi level it is lowest (0.057) at the lower end of that range."]}, "run_times": {"this_property": ["Our DFT code, r²SCAN single point with density of states, 2 runs (16 atoms, 6×6×6 k-mesh, 10×10×10 k-mesh for the density of states): 24 to 28 s each on 16 vCPUs (AMD EPYC).", "Of these, the runs added for the analysis of the shells (methods run: r²SCAN) used 7.5 vCPU-minutes.", "Of these, the runs added for the analysis of the Fermi level (methods run: r²SCAN) used 6.4 vCPU-minutes.", "A calculation may also rest on runs that weren't added for it."]}}